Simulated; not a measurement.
{"formula": "CsCdP3O9", "space_group": "Pnma", "property": "point defect", "of": {"defect": "Ba on Cs's site"}, "method": {"name": "HSE06 supercell at one k-point, with the atoms held where r²SCAN left them after a search in PBEsol, and corrected for its size", "program": "VASP 6.6.1, with our DFT code for the band gap and the permittivities, and pydefect 0.10.1 for the correction"}, "notes": ["Charges from +1 to −1 were calculated, in a supercell of 112 atoms whose images lie 12.2 Å apart. There, at one mean-value k-point, away from Γ, VASP relaxed twelve defect structures with PBEsol, and then, with r²SCAN, the best at each charge that the defect held. A relaxation stops, often at its first step in the second functional, once it is predicted to gain under 4 meV more in the first or 8 meV in the second, and that gain is counted. One that runs out of steps may have up to 50 meV left. The size correction (after Kumagai and Oba) uses a static permittivity of 5.2 to 6.8 by axis.", "This Ba has its usual valence at a charge of +1, so at −1 the last electrons may be trapped on the host's atoms beside it. Only the nearest neighbours are listed, so longer bonds may be left out.", "The remaining notes are on the crystal's structure and ground state.", "The gap in r²SCAN is typically 20 to 30% too narrow, by our tests."], "caution": "Some of these results are doubtful; see the notes after them.", "structure": {"cell": {"a": 9.622, "b": 7.533, "c": 12.69}, "sites": [["Cs", "4c", 0.1141, 0.25, 0.0838], ["Cd", "4c", 0.4857, 0.25, 0.7212], ["P", "4c", 0.2042, 0.25, 0.5412], ["P", "8d", 0.2479, 0.0517, 0.3506], ["O", "4c", 0.0966, 0.25, 0.6237], ["O", "4c", 0.293, 0.25, 0.3159], ["O", "4c", 0.3553, 0.25, 0.5681], ["O", "8d", 0.121, 0.049, 0.8679], ["O", "8d", 0.1431, 0.5143, 0.2744], ["O", "8d", 0.1735, 0.0852, 0.4624]], "relaxed_in": "r²SCAN", "starting_structure": "a measured one from the Crystallography Open Database"}, "values": {"host_band_gap_eV": 6.42, "stable_charges": null, "transition_levels": [{"charges": "+1/-1", "above_valence_band_eV": null, "below_conduction_band_eV": null}]}, "ground_state": {"method": "r²SCAN", "program": "our DFT code", "energy_above_hull_meV_per_atom": 0, "magnetic_order": "none"}, "notes_on_the_results": {"notes": ["VASP then ran HSE06 on three of the defect's structures and on the perfect cell, with the atoms held. Those are the states that were stable in r²SCAN or might become so, and the hybrid hasn't tested any other charge. The valence-band top is the perfect cell's highest level, moved by r²SCAN's step from its k-point to the true top, and the gap of 6.4 eV is HSE06's by our DFT code.", "As the Fermi level rises through the gap, the defect's charge seems to go from +1 to −1. (+1/−1) isn't settled: at a charge of 0, the study in r²SCAN, with self-interaction taken out, traps its electron, and the hybrid binds it less than that study does, and by under 0.6 eV if at all, on a structure from that study. Whatever that state's energy, the charges +1 and −1 cross 5.46 eV above the valence-band top and 0.97 eV below the conduction-band bottom, so the donor level is at least that deep. The charge of −1 may not be stable at all, since the state at a charge of 0 may lie lower.", "Counting from the valence-band top, the study from r²SCAN's energies, in the same gap, has (+1/0) at 4.77 eV; (0/−1) unsettled at 6.12 eV. That study's energy at a charge of 0 isn't plain r²SCAN's, whose self-interaction tends to spread a carrier. The trapped electron's energy is taken from its orbital, as calculated in the same structure without that carrier. Not all of that study's levels are settled.", "At a charge of +1, it has 11 O at 2.75 to 3.79 Å, where Cs had 13 O at 3.13 to 3.78 Å (of which 2 O are now 3.71 to 3.80 Å away), and lies 0.3 Å off the site. At a charge of −1, it has 9 O at 2.61 to 3.35 Å, where Cs had 13 O at 3.13 to 3.78 Å (of which 4 O are now 4.10 to 4.34 Å away), and lies 0.4 Å off the site, and one Cd atom has moved 1.8 Å off its site.", "With self-interaction taken out, the study in r²SCAN traps an electron 1.65 eV from the conduction-band bottom, at a charge of 0. Methods can differ by half an eV or more on such a carrier, even on one structure.", "These further numbers aren't settled. A state at a charge of 0 isn't counted, since a carrier is bound less than in r²SCAN with its self-interaction taken out. If it is counted, then by HSE06's own states, at +1, 0 and −1, the metastable (+1/0) lies 0.44 eV below the conduction-band bottom.", "HSE06 often makes so wide a gap too narrow, by a few tenths of an eV or, in the widest, by over 2 eV, so levels may lie further from one edge or both than is given, and one just inside the true gap may be missed."], "on_the_method": {"known_error": "Twenty donors' levels were 0.13 eV from measured ones on average, but the eight deeper than 0.1 eV were 0.3 off and the worst 1.2."}}, "run_times": {"this_property": ["Our DFT code, r²SCAN single point (56 atoms, 12 k-points): 29 s on 4 vCPUs (AMD EPYC).", "Our DFT code, HSE06 single point with band energies (56 atoms, 8 k-points, bands at 1 k-point): 3.2 min on 32 vCPUs (AMD EPYC).", "Our DFT code, r²SCAN single point with band energies (56 atoms, 24 k-points, bands at 4 k-points): 18 s on 16 vCPUs (AMD EPYC).", "Our DFT code, r²SCAN DFPT Γ-point phonons, permittivity and Born charges with their ground state (56 atoms, 12 k-points, further k-points of its own for the field's response): 4.2 min on 16 vCPUs (AMD EPYC).", "pydefect, finite-size charge corrections, 21 runs: 2 to 7 s each on 4 vCPUs, summing to 64 s.", "Its runs, timed or not, include those on the perfect crystal, and the semilocal search for the defect's structures."]}}